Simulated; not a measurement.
{"film": "amorphous InGaZnO₄ of low density (5.24 g/cm³)", "defect": "one added H", "series": "Added H atoms in amorphous InGaZnO₄ of low density (5.24 g/cm³), from site to site", "method": "Plane-wave PAW DFT in our DFT code, at the one k-point (¼, ¼, ¼) and at the film's own fixed lattice. r²SCAN found the structures, with the middle of a smooth cutoff at 330 eV in the searches and then at 540 eV. HSE06, DD-PBE0 and HISS are single points at those structures, at 510 eV. DD-PBE0 has 1/ε∞ = 0.307 of exact exchange, by the film's calculated ε∞, and HISS is a double range-separated hybrid. An even number of electrons was relaxed without spin, and then tested for a lower magnetic state in r²SCAN, but in the hybrids only at saddles with a narrow gap. \"HSE06, relaxed\" is no single point, but has each structure converged again in HSE06. At each charge DFT relaxed starting structures about the site, and for a full shell that stayed there a learned potential proposed more. The lowest form at the site was taken, which needn't be the lowest in the cell. Where hops were searched, it then settled, step by step, into any lower minimum that it reaches with its electrons kept, either over less than 0.2 eV or, if that minimum is no hop away, by a way no higher than its lowest hop. Values are for the settled form unless they say otherwise. H was searched throughout one sphere, of radius 3.5 Å about an O, so its forms lie at different places. At +1 it's a hydroxyl. At −1 it was searched as H⁻ on metal, and separately as a hydroxyl beside two electrons that metals trap within 4.2 Å of the H, and a level takes the lower of those in each method unless it says otherwise. That second search mostly began by drawing two metals together as the O between them made way. It had no learned potential, hops or settling, so how fast its form arises is unknown, and charge 0 wasn't started from it. A formation energy has the Fermi level at the conduction edge, counts O from ½O₂ and H from ½H₂ at rest, and has Kumagai and Oba's correction for a charge's images. A level (q/q′) is the Fermi level at which those charges tie. Levels are counted from the same method's conduction edge in the perfect cell, with its atoms at rest, so a negative one is in the gap and a positive one in the band. That edge is at Γ, from a 2×2×2 mesh. Electrons that spread over more than a quarter of the atoms are the band's, and give no value. Atoms' shares and charges, lengths and harmonic wavenumbers are r²SCAN's. A free energy adds the ideal gas and three modes for each atom that comes or goes, and no other change in the film's vibrations or edges. To see whether the glass itself had relaxed, each full shell's form was undone, with any missing O put back in the best of up to 25 holes. A form one hop away wasn't, and may include such a gain. It's the end of one of the lowest few hops, and others may end lower. In, Ga and Zn count as bonded to O within 2.65, 2.35 and 2.5 Å, and to H within 2.45, 2.2 and 2.25. A bond to O is broken or made if it passes that by 0.15 Å on both sides. Coordinates are in Å from the O, the vacant site, the H or the middle of two H.", "film's_making": "The film is modelled by 8 cubic, periodic and stoichiometric cells of 168 atoms, with no surface and no hydrogen of their own. A learned potential cooled each from a melt, at 10 K/ps from 1,900 to 700 K, in a swollen box that it then released, which left it less dense, with wider voids. r²SCAN relaxed the cells to zero pressure, though a cube keeps a shear stress of about 1 GPa, and aged them: it put a vacancy (neutral, and +2) or a proton at each O, or a hydride beside each metal atom, relaxed, undid that and relaxed again, and kept any form that was over 0.04 eV lower with no O–O or metal–metal bond. A wider search can still find lower ones. A sputtered or ALD film isn't made so, and its structure may differ.", "known_errors": "At 34 sites r²SCAN's search was repeated with twice the effort and another seed. Of their 60 forms, 49 kept their energy within 0.05 eV. Seven came out lower, by up to 0.4 eV (about 30% of r²SCAN's gap), and four higher, by up to 0.75. Forms in five compositions were relaxed again in cells eight times as large, in r²SCAN at the lower cutoff and with no new search. Some bare vacancies then gave their electrons to the band, and fell by 0.4 to 1.5 eV (30% of r²SCAN's gap or more), so the small cell can hold forms that a film wouldn't. They were all three neutral ones whose filled level lay within 0.3 eV of the conduction edge, three of 13 from there to 0.7, and seven of nine at +1 within 0.6, but none of 13 deeper forms. With electrons kept at the defect, 39 levels moved by 0.05 eV (root mean square; 4% of that gap), and 81 formation energies by 0.06, but 20 others, in which more than five atoms move over 0.5 Å, by 0.18 (15%). At the same structures, 16 r²SCAN levels differed in VASP by 0.04 eV, and 40 formation energies by 0.07 (root mean squares; 3 and 5% of the gap). From each method's conduction edge, 29 levels lay on average 0.57 eV higher in r²SCAN than in the RPA with G₀W₀'s edge, and 0.40 higher in HSE06 (19 and 14% of G₀W₀'s gap). DD-PBE0's and HISS's differed from the RPA's by 2 and 5% of it (root mean squares), though their gaps are 17% wider. Those tests were made before the hydroxyl was searched at −1. With about twice the starts its energy stayed within 0.05 eV at 17 of 24 sites, fell at six, by up to 0.3 eV (about 25% of r²SCAN's gap), and rose at one, by 0.4. A site then also starts from the whole cell's other minima, which lowered about one in eight, by a median of 0.3 eV and up to 1.2. Others may be missed by as much. In cells eight times as large, 20 forms with two electrons trapped beside one H were relaxed again too. Five of the nine whose filled level lay over r²SCAN's conduction edge or within 0.3 eV of it gave them to the band, but none of 11 deeper ones. With their electrons kept, their levels moved by 0.05 eV (root mean square; 3% of r²SCAN's gap). With the hydroxyl, 13 r²SCAN levels differed in VASP by 0.02 eV (2% of the gap), and 11 lay on average 0.57 eV over the RPA's, HSE06's 0.36 over, DD-PBE0's 0.04 under and HISS's 0.06 over (19, 12, 1 and 2% of G₀W₀'s gap). The correction for images puts its whole charge at the H, which by a model of two point charges lowers its level by about 0.02 eV.", "lab_check": "We found no measured thermodynamic level or formation energy of this defect in an amorphous film, so those and their trends with composition are unchecked. r²SCAN and HSE06 make H a shallow donor in crystalline ZnO, In₂O₃ and β-Ga₂O₃, as H or muonium is observed to be, while DD-PBE0 and HISS put its (+1/−1) level 0.3 eV under β-Ga₂O₃'s conduction edge. In dense amorphous InGaZnO₄ each method makes the lowest H⁺ stabler than the lowest H⁻ up to the conduction edge, in all eight cells, and in HSE06 no neutral atom was stable at any of 58 sites, as measured carriers and muons imply. A hydroxyl beside two trapped electrons, which was searched after that check, is stabler than the cell's lowest H⁺ at the edge in one of them in DD-PBE0 and HISS, and in none in r²SCAN or HSE06. With no bar set, H⁻'s filled level there (at the 50 or so sites where it stood out from the valence band) was on average 27% shallower in HSE06 than a measured state that grows with H but may be OH's, and 3 to 6% deeper in HISS and DD-PBE0. Five of hydrogen's harmonic wavenumbers in crystalline ZnO and In₂O₃ were 5.3% from measured ones in r²SCAN (root mean square, with the stretches' anharmonicity taken out), which just misses our bar of 5%. HSE06's gap of amorphous InGaZnO₄ is 21% under measured ones, and DD-PBE0's and HISS's are 8 to 9% over.", "cell": {"atoms": "In24 Ga24 Zn24 O96", "side_Å": 13.5, "film's_density_g/cm³": 5.24}, "site": "cell 4, site 93, an O that was chosen at random, apart from its cell's others", "cell's_gap_eV": {"r²SCAN": 1.56, "HSE06": 2.66, "DD-PBE0": 3.91, "HISS": 3.53, "HSE06, relaxed": 2.73}, "calculated_static_permittivity_in_the_correction": 10.0, "charges": [{"charge": "+1", "starting_structures": "51, of which 17 went to another place or bonding", "hydrogen_is": "a hydroxyl", "hydrogen": [{"nearest_O_Å": 0.973, "next_O_Å": 2.14, "between_those_O_Å": 3.01, "nearest_O's_metals": "Ga at 1.89 Å (4 O), Zn at 2.02 Å (4 O)", "Bader_charge_e": 0.59}], "from_the_chosen_site_Å": 2.73, "film's_change": {"furthest_move": "Ga by 1.18 Å", "move_over_0.5_Å": "1 Ga and 2 O", "bonds_broken": "1 Ga–O", "bonds_made": "1 Ga–O"}, "atoms_within_3.5_Å_xyz": "H 0.00 0.00 0.00; O -0.52 -0.71 -0.42; O 0.04 1.69 1.32; Ga 0.26 -1.07 -2.10; Zn -2.38 -0.04 -0.86; O 0.83 0.69 -2.42; Ga -1.59 1.16 1.85; O -1.69 -0.60 2.44; O -2.71 1.52 0.34; O 1.65 -2.19 -1.74; Ga -2.13 -2.15 1.59; O -2.11 0.36 -2.72; O -3.05 -1.67 0.06; Zn 1.33 1.78 2.70", "H's_wavenumbers_cm⁻¹": [3598, 995, 672], "formation_energy_eV": {"r²SCAN": -0.63, "HSE06": -0.41, "DD-PBE0": 0.11, "HISS": -0.06, "HSE06, relaxed": -0.38}, "of_which_the_images'_correction_in_r²SCAN_eV": 0.12, "to_add_for_a_free_energy_eV": {"for its H, against 0.05 bar of H₂": {"100 °C": 0.44}}}, {"charge": "0", "searched_without": "any start from the hydroxyl beside trapped electrons, which with one electron may be a form too, and the lowest", "starting_structures": "2, of which 2 gave electrons to the conduction band", "no_form": "r²SCAN found none here, and the hybrids weren't tried."}, {"charge": "−1", "searched_as": "H⁻ on metal", "starting_structures": "45, of which 8 went to another place or bonding", "hydrogen_is": "H on metal", "hydrogen": [{"nearest_O_Å": 2.496, "its_metals": "Zn at 1.68 Å (4 O), Zn at 1.75 Å (3 O)", "Bader_charge_e": -0.41}], "from_the_chosen_site_Å": 2.42, "film's_change": {"furthest_move": "O by 1.14 Å", "move_over_0.5_Å": "1 O and 1 Zn", "bonds_broken": "1 Zn–O", "bonds_made": "1 In–O and 1 Zn–O"}, "atoms_within_3.5_Å_xyz": "H 0.00 0.00 0.00; Zn 0.22 -0.66 -1.53; Zn -0.98 -1.34 0.56; O 0.16 2.02 1.46; O -1.28 -1.89 -1.28; O 1.82 -1.89 -0.80; O -1.85 -0.60 2.15; Zn -1.60 1.49 1.92; O -1.29 1.01 -2.46; In 1.96 1.25 1.89; O 0.00 -2.96 1.13; O 3.13 0.72 0.11; O 0.88 -0.37 3.21; O 0.88 -0.37 -3.36", "H's_wavenumbers_cm⁻¹": [1406, 1111, 620], "highest_filled_Kohn–Sham_level_with_over_8%_on_H,_where_near_or_over_the_valence_edge_eV": {"r²SCAN": -0.98, "HSE06": -1.97, "DD-PBE0": -3.17, "HISS": -2.72, "HSE06, relaxed": -2.02}, "formation_energy_eV": {"r²SCAN": 0.91, "HSE06": 0.83, "DD-PBE0": 0.29, "HISS": 0.47, "HSE06, relaxed": 0.79}, "of_which_the_images'_correction_in_r²SCAN_eV": 0.13, "to_add_for_a_free_energy_eV": {"for its H, against 0.05 bar of H₂": {"100 °C": 0.31}}}, {"charge": "−1", "searched_as": "a hydroxyl beside two trapped electrons", "starting_structures": "82, of which 27 went to another place or bonding, 20 gave electrons to the conduction band and 4 trapped their charge elsewhere in the film", "hydrogen_is": "a hydroxyl", "hydrogen": [{"nearest_O_Å": 0.974, "next_O_Å": 1.96, "between_those_O_Å": 2.91, "nearest_O's_metals": "Ga at 2.00 Å (5 O), In at 2.16 Å (5 O)", "Bader_charge_e": 0.6}], "trapped_electrons": {"of_the_highest_filled_level": "Ga with 3 O has 25% (and gains 0.80 e), Zn with 3 O has 20% (and gains 0.37 e)", "closest_of_those_metals": "Ga–Zn at 2.42 Å, against 3.09 in the perfect film"}, "from_the_chosen_site_Å": 2.27, "film's_change": {"furthest_move": "O by 2.51 Å", "move_over_0.5_Å": "2 O and 1 Zn", "bonds_broken": "1 Ga–O and 1 Zn–O", "bonds_made": "1 Ga–O"}, "atoms_within_3.5_Å_xyz": "H 0.00 0.00 0.00; O 0.78 0.59 -0.05; O -1.37 -1.37 -0.25; O -0.13 -0.12 -2.51; Ga 1.55 0.61 -1.89; Ga -0.65 -1.80 -1.92; In 0.42 2.71 0.13; Ga -2.26 0.50 2.36; Zn -3.20 -0.52 -0.68; Zn -0.05 1.17 3.11; O 1.56 2.47 -1.63; O 0.77 -2.89 -1.56; O 3.11 -0.38 -1.38; Ga -2.19 -2.40 1.05; O 0.92 2.60 2.13", "H's_wavenumbers_cm⁻¹": [3552, 1007, 721], "trapped_electrons'_Kohn–Sham_level_eV": {"r²SCAN": -0.96, "HSE06": -1.66, "DD-PBE0": -2.77, "HISS": -2.22, "HSE06, relaxed": -1.69}, "formation_energy_eV": {"r²SCAN": 0.07, "HSE06": -0.14, "DD-PBE0": -0.61, "HISS": -0.36, "HSE06, relaxed": -0.18}, "of_which_the_images'_correction_in_r²SCAN_eV": 0.14, "to_add_for_a_free_energy_eV": {"for its H, against 0.05 bar of H₂": {"100 °C": 0.44}}, "relaxed_at_+1,_in_r²SCAN_at_the_lower_cutoff": {"over_the_form_given_at_+1_eV": 0.15, "film's_furthest_atom_from_its_first_place_Å": 0.57}}], "level_(+1/−1)_from_the_conduction_edge_eV": {"r²SCAN": 0.35, "HSE06": 0.13, "DD-PBE0": -0.36, "HISS": -0.15, "HSE06, relaxed": 0.1}, "that_level_with_each_form_at_−1_eV": {"searched as H⁻ on metal": {"r²SCAN": 0.77, "HSE06": 0.62, "DD-PBE0": 0.09, "HISS": 0.26, "HSE06, relaxed": 0.58}, "searched as a hydroxyl beside two trapped electrons": {"r²SCAN": 0.35, "HSE06": 0.13, "DD-PBE0": -0.36, "HISS": -0.15, "HSE06, relaxed": 0.1}}, "stable_charge_at_the_conduction_edge,_before_any_hop": {"r²SCAN": "+1", "HSE06": "+1", "DD-PBE0": "−1", "HISS": "−1", "HSE06, relaxed": "+1"}, "those_methods_agree_on_it": false, "notes": ["In the first form at −1, the film doesn't go back once the defect is undone, but in r²SCAN stays 0.15 eV over where it began.", "In the second form at −1, the film doesn't go back once the defect is undone, but in r²SCAN stays 2.87 eV over where it began."], "note_on_the_runs": "A run of rough relaxations has up to four, with the time of all and the steps of the longest.", "run_times": ["rough r²SCAN relaxations of a search, in our DFT code, 30 runs (168 to 169 atoms): 56 to 630 s each on 8 vCPUs (AMD EPYC).", "relaxations with a learned potential, and not DFT, 2 runs (169 atoms): 6 to 7 s each on one shared H100.", "r²SCAN relaxation and single point, in our DFT code, 5 runs (168 to 169 atoms): 266 to 518 s each on 8 vCPUs (AMD EPYC, Intel Xeon).", "single points in HSE06, DD-PBE0, HISS, with the search for lower states, in our DFT code, 2 runs (169 atoms): 41 to 51 s each on one H200.", "HSE06 relaxation and single point, in our DFT code (169 atoms): 33 s on one H200.", "r²SCAN force constants by finite differences, in our DFT code, 3 runs (169 atoms): 225 to 925 s each on 8 vCPUs (AMD EPYC, Intel Xeon).", "HSE06 relaxation and single point, in our DFT code, 3 runs (168 to 169 atoms): 23 to 28 s each on one H100.", "the molecule H₂ in each method, in our DFT code (2 atoms): 47 s on one H200.", "rough r²SCAN relaxations of a search, in our DFT code, 23 runs (168 to 169 atoms): 322 to 2,572 s each on 4 vCPUs (AMD EPYC, Intel Xeon).", "single points in HSE06, DD-PBE0, HISS, with the search for lower states, in our DFT code, 2 runs (168 to 169 atoms): 43 to 46 s each on one H100.", "rough r²SCAN relaxations of a search, in our DFT code (168 atoms): 11 s on one H200.", "r²SCAN relaxation and single point, in our DFT code (168 atoms): 18 s on one H200.", "single points in r²SCAN, HSE06, DD-PBE0, HISS, with the search for lower states, in our DFT code (168 atoms): 125 s on one H200.", "single points in HSE06, with the search for lower states, in our DFT code (168 atoms): 43 s on one H100."]}